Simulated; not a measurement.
{"formula": "Be3Mn4Si3O12Se", "space_group": "P-43n", "property": "a calculation that gave no result", "of": {"calculation": "magnetocrystalline anisotropy", "settings": {"functional": "r2SCAN", "self-consistent": false}}, "method": {"name": "magnetocrystalline anisotropy, for the crystal as relaxed in r²SCAN+U (U = 1.7 eV on Mn)", "program": "dft"}, "notes": ["The remaining notes are on the crystal's structure and ground state.", "In our tests on oxides, the gap in r²SCAN with a U missed measured ones by 0.5 eV on average, and was about as often too wide as too narrow.", "r²SCAN+U can choose the wrong magnetic order, or give one to a crystal that really has none."], "structure": {"cell": {"a": 8.351}, "sites": [["Be", "6c", 0.25, 0.5, 0], ["Mn", "8e", 0.1774, 0.1774, 0.1774], ["Si", "6d", 0.25, 0, 0.5], ["O", "24i", 0.0793, 0.3578, 0.6425], ["Se", "2a", 0, 0, 0]], "relaxed_in": "r²SCAN+U (U = 1.7 eV on Mn)", "starting_structure": "a calculated one from the Materials Project"}, "ground_state": {"method": "r²SCAN+U", "program": "dft", "energy_above_hull_meV_per_atom": 0, "magnetic_order": "antiferromagnetic"}, "notes_on_the_results": {"notes": ["The anisotropy is not settled, since the spins' response to spin–orbit coupling comes out unstable. An unstable response may be the method's fault, or the calculated collinear order may be no minimum."]}, "run_times": {"this_calculation": ["r²SCAN single point with force-theorem magnetic anisotropy, stopped by an error, 3 runs (46 atoms, 3×3×3 k-mesh, spin-polarised): 2.4 to 3.6 min each on 16 vCPUs (AMD EPYC), summing to 8.5 min."]}}